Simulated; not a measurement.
{"formula": "NaSrAsO4", "space_group": "Pnma", "property": "refractive index and optical absorption", "method": {"name": "r²SCAN by independent particles, moved to HSE06's gap, without excitons, local fields, phonons or spin–orbit coupling", "program": "dft", "known_error": "In our tests on 54 crystals with direct gaps over 1.2 eV, it missed the refractive index measured below the gap by 3% on average, while Abbe numbers were about a quarter too high, and absorption near the edge was often only half the measured."}, "notes": ["The remaining notes are on the crystal's structure and ground state.", "The gap in r²SCAN is typically 20 to 30% too narrow, by our tests."], "values": {"refractive_index_at_long_wavelengths": 1.62, "electronic_permittivity": 2.63, "refractive_index_at_589_nm": 1.64, "refractive_index_at_589_nm_by_polarisation": {"along a": 1.64, "along b": 1.62, "along c": 1.65}, "birefringence_at_long_wavelengths": 0.022, "birefringence_at_589_nm": 0.023, "abbe_number": 54, "onset_of_direct_absorption_at_1_per_μm_eV": 6.04, "onset_above_band_gap_eV": 0.46, "onset_of_direct_absorption_at_10_per_μm_eV": 6.62, "direct_absorption_at_589_nm_per_μm": 0, "efficiency_of_an_ideal_solar_cell_0.5_μm_thick_by_direct_absorption_percent": 0.0}, "structure": {"cell": {"a": 11.94, "b": 6.987, "c": 5.26}, "sites": [["Na", "4a", 0, 0, 0], ["Sr", "4c", 0.219, 0.25, 0.477], ["As", "4c", 0.4095, 0.25, 0.9191], ["O", "4c", 0.0398, 0.25, 0.7061], ["O", "4c", 0.4073, 0.25, 0.2388], ["O", "8d", 0.1593, 0.5585, 0.2918]], "relaxed_in": "r²SCAN", "starting_structure": "a guess, made by putting other elements into another crystal's structure, and relaxing or resizing it with learned potentials"}, "ground_state": {"method": "r²SCAN", "program": "dft", "energy_above_hull_meV_per_atom": 0, "magnetic_order": "none"}, "notes_on_the_results": {"notes": ["Every transition is moved up by 1.17 eV, which makes the least direct gap 5.57 eV, as in HSE06. That is also its band gap.", "The transition across r²SCAN's least direct gap, at Γ, is forbidden or nearly so: its Kane energy 2|p|²/m is under 0.01 eV. The first transition at that point whose mean Kane energy is 1 eV or more lies 0.59 eV higher.", "Direct absorption that is under 1 per μm, but can still matter in a thick piece, begins at the least direct gap of 5.57 eV.", "Some polarisation reaches 1 per μm at 5.93 eV, and at 6.28 eV all of them do, a spread of 0.34 eV. By axis, it is first reached at 6.15 eV along a, 5.93 eV along b and 6.28 eV along c.", "Up to 13 eV, the mean ε₂, smoothed by 0.1 eV, has peaks of 2.2 at 8.8 eV, 3.0 at 10.5 eV and 2.9 at 11.5 eV.", "The onsets share the error of HSE06's gap. In our tests on crystals other than halides to which it gave 4 to 6 eV, HSE06 missed 14 measured band gaps by 0.4 eV on average, nearly always too narrow, and 28 edges of absorption by as much, either way."]}, "run_times": {"this_property": ["HSE06 single point with band energies (28 atoms, 18 k-points, bands at 6 k-points): 66 s on 16 vCPUs (Intel Xeon).", "r²SCAN single point with independent-particle optics (28 atoms, 40 k-points, 20-point k-mesh for the optics, 227 bands, k·p interpolation between the k-points): 4.1 min on 4 vCPUs (Intel Xeon).", "r²SCAN single point with independent-particle optics (28 atoms, 40 k-points, 1 k-point for the optics, 71 empty bands): 60 s on 4 vCPUs (Intel Xeon).", "Together these used 38 vCPU-minutes."]}}